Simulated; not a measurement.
{"formula": "NaPb2CeTe4", "space_group": "P2/m", "property": "band gap", "method": {"name": "HSE06, without phonons or spin–orbit coupling", "program": "dft", "known_error": "We have no test on such magnets, and in our tests on 44 magnetic insulators of 3d metals HSE06 missed the measured gap by 0.7 eV on average."}, "notes": ["The least direct gap is taken within one spin.", "Spin–orbit coupling, which is left out, may narrow this gap.", "In our tests on 186 insulators with lead, it took 0.3 eV off the gap in the median, and up to 1.4.", "HSE06 with spin–orbit coupling isn't set up here for magnets.", "Coordinates of k are in the reciprocal axes of the conventional cell.", "The remaining notes are on the crystal's structure and ground state.", "r²SCAN leaves the 4f electron of trivalent Ce at the Fermi level, which can make an insulator a metal. A partly filled 4f shell has several states in r²SCAN, and a calculation can end in one that is up to 0.1 eV per atom above the lowest.", "The ground state's two gaps alone don't show whether spin–orbit coupling has inverted the bands.", "r²SCAN+rVV10 can choose the wrong magnetic order, or give one to a crystal that really has none."], "caution": "The crystal's structure or ground state is in some doubt; see the notes after the results.", "values": {"band_gap_eV": 1.6, "gap_type": "between opposite spins", "valence_top_at": "zone-boundary point k = (0, 0, 0.5)", "conduction_bottom_at": "Γ", "least_direct_gap_eV": 1.75, "least_direct_gap_at": "zone-boundary point k = (0, 0, 0.5)", "band_gap_with_spin_orbit_eV": null}, "structure": {"cell": {"a": 7.834, "b": 4.576, "c": 7.972, "beta": 108.85}, "sites": [["Na", "1a", 0, 0, 0], ["Pb", "1f", 0, 0.5, 0.5], ["Pb", "1g", 0.5, 0, 0.5], ["Ce", "1e", 0.5, 0.5, 0], ["Te", "2m", 0.2527, 0, 0.7559], ["Te", "2n", 0.2529, 0.5, 0.2456]], "relaxed_in": "r²SCAN+rVV10", "starting_structure": "a calculated one from the Alexandria database"}, "ground_state": {"method": "r²SCAN+rVV10", "program": "dft", "energy_above_hull_meV_per_atom": 33, "band_gap_eV": 0.92, "band_gap_with_spin_orbit_eV": 0.65, "magnetic_order": "ferromagnetic", "kind_of_order_is_decided_in_this_method": false}, "notes_on_the_results": {"notes": ["The valence top is in the minority spin, and the conduction bottom in the other.", "The remaining notes are on the crystal's structure and ground state.", "The magnetic order is undecided, since the lowest states are too close to rank with confidence.", "The magnetic order is in doubt, since the runs that ranked the orders may have filled the orbitals differently."]}, "run_times": {"this_property": ["HSE06 single point with band energies, with its SCF unconverged, 2 runs (8 atoms, 45 k-points, bands at 10 k-points, spin-polarised): 60 to 92 s each on 16 vCPUs.", "PBEsol+U single point, 3 runs (8 atoms, 12 k-points, spin-polarised): 19 s to 1.7 min each on 4 vCPUs (Intel Xeon), summing to 2.4 min.", "PBEsol+U search for the lowest filling of the orbitals (8 atoms, 12 k-points, spin-polarised, light settings): 35 s on 4 vCPUs (Intel Xeon).", "HSE06 single point with band energies (8 atoms, 45 k-points, bands at 10 k-points, spin-polarised): 5.9 min on 16 vCPUs (Intel Xeon).", "Together these used 2.4 vCPU-hours."]}}